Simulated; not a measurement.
{"formula": "KN3", "space_group": "I4/mcm", "property": "the electronic and static permittivities, Born charges and optical vibrations at Γ", "method": {"name": "the dielectric response, starting from the crystal as relaxed in r²SCAN+D3", "program": "our DFT code", "run_in": "r²SCAN+D3", "as_run": ["Our DFT code calculated the response to a field and the vibrations at Γ by perturbation theory in r²SCAN+D3, for the relaxed crystal."], "by_quantity": ["birefringence: r²SCAN+D3, of the electrons alone, at long wavelengths; in size", "refractive index: r²SCAN+D3, of the electrons alone, at long wavelengths"], "in_general": "Perturbation theory gives the electronic permittivity and, except in most magnets, the Born charges. Where it can't take the ground state's functional, another stands in. Harmonic vibrations give the ions' part. Against measurements, r²SCAN's electronic permittivity was typically 5% off (HSE06's 2%), at worst 31% high or 66% low, and the top frequency 3%. Across 120 crystals, r²SCAN's static permittivity was typically 4% off below 20, and 21% above. Our DFT code gives the electrons' response and force constants. A repeat uses VASP. Our own scripts take slopes where runs give only forces or Berry phases, impose symmetry and sum rules, find the modes, and apply Gonze and Lee's formulas."}, "notes": ["Our DFT code calculated the response to a field and the vibrations at Γ by perturbation theory in r²SCAN+D3, for the relaxed crystal."], "values": {"electronic_permittivity": 2.51, "static_permittivity": 5.0, "refractive_index": 1.585, "birefringence": 0.226, "lowest_optical_vibration_at_Γ_in_cm⁻¹": 108, "highest_vibration_at_Γ_without_the_longitudinal_shift_in_cm⁻¹": 2114, "highest_vibration_at_Γ_with_the_longitudinal_shift_in_cm⁻¹": 2174}, "structure": {"cell": {"a": 6.066, "c": 6.92}, "sites": [["K", "4a", 0, 0, 0.25], ["N", "4d", 0, 0.5, 0], ["N", "8h", 0.137, 0.637, 0]], "relaxed_in": "r²SCAN+D3", "starting_structure": "a measured one from the Crystallography Open Database"}, "notes_on_the_results": {"notes": ["Electronic permittivity ε∞, with the ions held: 2.75 in the plane of a and b and 2.05 along c, with a mean of 2.51. Well below the gap and above the vibrations, the mean gives a refractive index of 1.585, and the birefringence is 0.226, with the lower index for a field along c.", "Born charges in e, as means over directions: K +1.20, N1 +1.21 (principal values −0.09, −0.02 and +3.74), N2 −1.20 (principal values −2.46, −0.62 and −0.53).", "Static permittivity, with the ions free and the cell held: 5.42 in the plane of a and b and 4.23 along c, with a mean of 5.02. Of the 2.51 that the ions add to the mean, 1.25 comes from the vibration at 144 cm⁻¹ (kinetic energy 66% N and 34% K), 0.72 from that at 151 cm⁻¹ (52% K and 48% N) and 0.42 from that at 182 cm⁻¹ (82% N and 18% K). The polar vibrations' mean frequency, weighted by what each adds and taken over inverse squares, is 155 cm⁻¹.", "Optical vibrations at Γ, without the longitudinal shift, in cm⁻¹: 108 (×2), 112, 144* (×2), 150, 151*, 165 (×2), 178, 182* (×2), 226, 661*, 668, 670* (×2), 1370, 1372, 2114* (×2). Those marked * are infrared-active. The lowest one's kinetic energy is 80% K and 20% N, and the highest one's 100% N. With the field that a long polar wave brings, the highest frequency in any direction is 2174 cm⁻¹."]}, "run_times": {"this_calculation": ["Our DFT code, r²SCAN+D3 DFPT Γ-point phonons, permittivity and Born charges with their ground state (8 atoms, 4×4×4 k-mesh): 74 s on 4 vCPUs (AMD EPYC)."]}}